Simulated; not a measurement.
{"formula": "Na2AgNpO6", "space_group": "C2/m", "property": "spin–orbit splittings at the band edges", "method": {"name": "r²SCAN with spin–orbit coupling", "program": "dft", "known_error": "In our tests on 11 semiconductors with no atom heavier than tellurium, r²SCAN's split-off energies were typically 5% under the measured ones (in Carrier and Wei, arXiv:cond-mat/0403409), while its gaps are usually too narrow, and its spin splittings have had only one test against measurement (Sakano et al., arXiv:1205.3005)."}, "notes": ["The bands, and so the gap, were made self-consistent with spin–orbit coupling, with no atom moved.", "The crystal has an inversion, which with time reversal keeps every level twofold, so no band's spins are split.", "Coordinates of k are in the reciprocal axes of the conventional cell.", "The remaining notes are on the crystal's structure and ground state.", "Where empty 5f levels set the gap, that in r²SCAN can be far narrower than a hybrid functional's, and we haven't tested it against measurement.", "With spin–orbit coupling a gap in r²SCAN is usually too narrow, so it needn't be nearer the real one than the gap without."], "caution": "Some of these results are doubtful; see the notes after them.", "structure": {"cell": {"a": 10.842, "b": 5.625, "c": 5.19, "beta": 118.31}, "sites": [["Na", "4i", 0.2471, 0, 0.8071], ["Ag", "2a", 0, 0, 0], ["Np", "2d", 0, 0.5, 0.5], ["O", "4i", 0.3229, 0, 0.4637], ["O", "8j", 0.0753, 0.2418, 0.8323]], "relaxed_in": "r²SCAN", "starting_structure": "a calculated one from the Alexandria database"}, "values": {"r²SCAN_gap_without_the_coupling_eV": 0.71, "r²SCAN_gap_with_the_coupling_eV": 0.56, "valence_top_at": "zone-boundary point k = (0.5, 0.5, 0)", "conduction_bottom_at": "zone-boundary point k = (1, 0, −0.5)", "valence_spin_splitting_meV": 0, "valence_spin_splitting_coefficient_α_eV_Å": 0, "conduction_spin_splitting_meV": 0, "conduction_spin_splitting_coefficient_α_eV_Å": 0}, "ground_state": {"method": "r²SCAN", "program": "dft", "energy_above_hull_meV_per_atom": 65, "magnetic_order": "none"}, "notes_on_the_results": {"notes": ["Without the coupling, neither edge is a threefold level that lies clear of the other bands, so no split-off energy is given."]}, "run_times": {"this_property": ["r²SCAN+SOC single point with band energies (10 atoms, 135 k-points, with a search for the band edges over many further k-points): 2.1 min on 16 vCPUs (Intel Xeon)."]}}